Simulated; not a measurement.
{"series": "Ir adatoms at steps of Co", "what_changes": "the step", "about": "These values are gathered from the members' own records, and the series may have further members that aren't given here. A pair of members is compared in the methods that have both. The methods disagree on it if two put it in opposite orders, each by more than any stated margin, and it's otherwise too close to tell if one is within that margin. Signs are counted likewise. A percentage is null where the mean size is within the margin. Agreement between methods doesn't show that they're right.", "quantities": [{"quantity": "energy at the step's foot, from the terrace, in eV", "methods_and_checks": ["Plane-wave PAW in the DFT code. Sites and paths were searched on a learned potential that was corrected to each member's first method, and were converged in every semilocal one, while any hybrid's values are single points. The steps lie only four to six rows apart, and wider terraces weren't tried. That, the slab's thinness and its k-mesh can each move a small value by a large part of itself. It is negative where the step's foot binds the adatom more strongly than the terrace does. It wasn't checked against measurements."], "members": [{"member": "a B step (with a triangular microfacet) of Co(0001)", "note": "Its own record lists a doubt, and the adatom is only metastable on the surface.", "RPBE": -0.834, "r²SCAN+rVV10": -1.013}, {"member": "a B step (with a triangular microfacet) of fcc Co(111)", "note": "Its own record lists a doubt, and the adatom is only metastable on the surface.", "RPBE": -0.709, "r²SCAN+rVV10": -0.941}, {"member": "a close-packed step of fcc Co(100)", "note": "Its own record lists a doubt, and the adatom is only metastable on the surface.", "RPBE": -0.272, "r²SCAN+rVV10": -0.569}, {"member": "an A step (with a square microfacet) of Co(0001)", "RPBE": -0.995, "r²SCAN+rVV10": -0.944}, {"member": "an A step (with a square microfacet) of fcc Co(111)", "RPBE": -0.907, "r²SCAN+rVV10": -0.875}], "agreement": {"margin": 0.02, "r²SCAN+rVV10 against RPBE": {"on_each_member's_sign": {"agree": 5, "disagree": 0}, "on_each_pair's_order": {"agree": 6, "disagree": 3, "too_close_to_tell": 1}, "mean_difference": -0.125, "mean_absolute_difference_as_percent_of_the_mean_size": 21.3, "mean_absolute_difference_in_changes_between_members_as_percent_of_their_mean_size": 58.4}}}, {"quantity": "adsorption energy at the step's foot, in eV", "methods_and_checks": ["Plane-wave PAW in the DFT code. Sites and paths were searched on a learned potential that was corrected to each member's first method, and were converged in every semilocal one, while any hybrid's values are single points. The steps lie only four to six rows apart, and wider terraces weren't tried. That, the slab's thinness and its k-mesh can each move a small value by a large part of itself. An adsorption energy is from the clean slab and the free atom, and is negative where the atom binds. Against 26 measured adsorption energies of metal atoms, nearly all on metals, r²SCAN+rVV10's median error is 26% (0.53 eV; always guessing the measured median gives 15%), and it binds too strongly in 21. That misses our mark of 10%."], "members": [{"member": "a B step (with a triangular microfacet) of Co(0001)", "note": "Its own record lists a doubt, and the adatom is only metastable on the surface.", "RPBE": -5.858, "r²SCAN+rVV10": -6.921}, {"member": "a B step (with a triangular microfacet) of fcc Co(111)", "note": "Its own record lists a doubt, and the adatom is only metastable on the surface.", "RPBE": -5.771, "r²SCAN+rVV10": -6.971}, {"member": "a close-packed step of fcc Co(100)", "note": "Its own record lists a doubt, and the adatom is only metastable on the surface.", "RPBE": -5.909, "r²SCAN+rVV10": -6.785}, {"member": "an A step (with a square microfacet) of Co(0001)", "RPBE": -6.011, "r²SCAN+rVV10": -6.887}, {"member": "an A step (with a square microfacet) of fcc Co(111)", "RPBE": -5.985, "r²SCAN+rVV10": -6.87}], "agreement": {"margin": 0.02, "r²SCAN+rVV10 against RPBE": {"on_each_member's_sign": {"agree": 5, "disagree": 0}, "on_each_pair's_order": {"agree": 2, "disagree": 7, "too_close_to_tell": 1}, "mean_difference": -0.98, "mean_absolute_difference_as_percent_of_the_mean_size": 16.6, "mean_absolute_difference_in_changes_between_members_as_percent_of_their_mean_size": 137.6}}}, {"quantity": "barrier for hopping along the step's foot, in eV", "methods_and_checks": ["Plane-wave PAW in the DFT code. Sites and paths were searched on a learned potential that was corrected to each member's first method, and were converged in every semilocal one, while any hybrid's values are single points. The steps lie only four to six rows apart, and wider terraces weren't tried. That, the slab's thinness and its k-mesh can each move a small value by a large part of itself. A barrier for hopping is the highest saddle on the lowest route that was found from the adatom's lowest site to a copy of it, less that site's energy. Against 5 measured barriers along steps, r²SCAN+rVV10's median error is 35% (0.27 eV), and against 10 measured Ehrlich–Schwoebel barriers it is 0.15 eV (120% of their mean size), with 0.68 eV the worst. PBEsol's are 39% and 136%, and RPBE's 30% and 98%. Always guessing the median measured value would err by 18% and 0.05 eV (44%), so both miss our marks. It was noticed afterwards that one measured descent probably counts from a trap at the step's brink. Counted so, r²SCAN+rVV10's median error falls to 0.10 eV (85%), which still misses. Real steps have kinks, at which descent can be easier."], "members": [{"member": "a B step (with a triangular microfacet) of fcc Co(111)", "note": "Its own record lists a doubt, and the adatom is only metastable on the surface.", "RPBE": 0.397, "r²SCAN+rVV10": 0.397}, {"member": "a close-packed step of fcc Co(100)", "note": "Its own record lists a doubt, and the adatom is only metastable on the surface.", "RPBE": 0.383, "r²SCAN+rVV10": 0.499}, {"member": "an A step (with a square microfacet) of Co(0001)", "RPBE": 0.564, "r²SCAN+rVV10": 0.406}, {"member": "an A step (with a square microfacet) of fcc Co(111)", "RPBE": 0.416, "r²SCAN+rVV10": 0.466}], "agreement": {"margin": 0.02, "r²SCAN+rVV10 against RPBE": {"on_each_member's_sign": {"agree": 4, "disagree": 0}, "on_each_pair's_order": {"agree": 0, "disagree": 3, "too_close_to_tell": 3}, "mean_difference": 0.002, "mean_absolute_difference_as_percent_of_the_mean_size": 18.4, "mean_absolute_difference_in_changes_between_members_as_percent_of_their_mean_size": 155.2}}}, {"quantity": "Ehrlich–Schwoebel barrier, by a hop, in eV", "methods_and_checks": ["Plane-wave PAW in the DFT code. Sites and paths were searched on a learned potential that was corrected to each member's first method, and were converged in every semilocal one, while any hybrid's values are single points. The steps lie only four to six rows apart, and wider terraces weren't tried. That, the slab's thinness and its k-mesh can each move a small value by a large part of itself. An Ehrlich–Schwoebel barrier is the descent's saddle less that of the terrace's hop. Against 5 measured barriers along steps, r²SCAN+rVV10's median error is 35% (0.27 eV), and against 10 measured Ehrlich–Schwoebel barriers it is 0.15 eV (120% of their mean size), with 0.68 eV the worst. PBEsol's are 39% and 136%, and RPBE's 30% and 98%. Always guessing the median measured value would err by 18% and 0.05 eV (44%), so both miss our marks. It was noticed afterwards that one measured descent probably counts from a trap at the step's brink. Counted so, r²SCAN+rVV10's median error falls to 0.10 eV (85%), which still misses. Real steps have kinks, at which descent can be easier."], "members": [{"member": "a B step (with a triangular microfacet) of fcc Co(111)", "note": "Its own record lists a doubt, and the adatom is only metastable on the surface.", "RPBE": 0.812, "r²SCAN+rVV10": 1.099}, {"member": "a close-packed step of fcc Co(100)", "note": "Its own record lists a doubt, and the adatom is only metastable on the surface.", "RPBE": 0.444, "r²SCAN+rVV10": 0.37}, {"member": "an A step (with a square microfacet) of Co(0001)", "RPBE": 0.798, "r²SCAN+rVV10": 1.22}, {"member": "an A step (with a square microfacet) of fcc Co(111)", "RPBE": 0.861, "r²SCAN+rVV10": 1.264}], "agreement": {"margin": 0.02, "r²SCAN+rVV10 against RPBE": {"on_each_member's_sign": {"agree": 4, "disagree": 0}, "on_each_pair's_order": {"agree": 5, "disagree": 0, "too_close_to_tell": 1}, "mean_difference": 0.259, "mean_absolute_difference_as_percent_of_the_mean_size": 40.7, "mean_absolute_difference_in_changes_between_members_as_percent_of_their_mean_size": 126.8}}}, {"quantity": "Ehrlich–Schwoebel barrier, by exchange, in eV", "methods_and_checks": ["Plane-wave PAW in the DFT code. Sites and paths were searched on a learned potential that was corrected to each member's first method, and were converged in every semilocal one, while any hybrid's values are single points. The steps lie only four to six rows apart, and wider terraces weren't tried. That, the slab's thinness and its k-mesh can each move a small value by a large part of itself. An Ehrlich–Schwoebel barrier is the descent's saddle less that of the terrace's hop. Against 5 measured barriers along steps, r²SCAN+rVV10's median error is 35% (0.27 eV), and against 10 measured Ehrlich–Schwoebel barriers it is 0.15 eV (120% of their mean size), with 0.68 eV the worst. PBEsol's are 39% and 136%, and RPBE's 30% and 98%. Always guessing the median measured value would err by 18% and 0.05 eV (44%), so both miss our marks. It was noticed afterwards that one measured descent probably counts from a trap at the step's brink. Counted so, r²SCAN+rVV10's median error falls to 0.10 eV (85%), which still misses. Real steps have kinks, at which descent can be easier."], "members": [{"member": "a B step (with a triangular microfacet) of fcc Co(111)", "note": "Its own record lists a doubt, and the adatom is only metastable on the surface.", "RPBE": -0.113, "r²SCAN+rVV10": -0.116}, {"member": "a close-packed step of fcc Co(100)", "note": "Its own record lists a doubt, and the adatom is only metastable on the surface.", "RPBE": -0.221, "r²SCAN+rVV10": -0.388}, {"member": "an A step (with a square microfacet) of Co(0001)", "RPBE": -0.038, "r²SCAN+rVV10": -0.052}, {"member": "an A step (with a square microfacet) of fcc Co(111)", "RPBE": -0.102, "r²SCAN+rVV10": 0.047}], "agreement": {"margin": 0.02, "r²SCAN+rVV10 against RPBE": {"on_each_member's_sign": {"agree": 3, "disagree": 1}, "on_each_pair's_order": {"agree": 4, "disagree": 1, "too_close_to_tell": 1}, "mean_difference": -0.00875, "mean_absolute_difference_as_percent_of_the_mean_size": 70.3, "mean_absolute_difference_in_changes_between_members_as_percent_of_their_mean_size": 171.2}}}]}